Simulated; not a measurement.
{"formula": "Y2ZnS4", "space_group": "Pnma", "property": "point defect", "of": {"defect": "Y on Zn's site"}, "method": {"name": "HSE06 supercell at one k-point, with the atoms held where r²SCAN left them after a search in PBEsol, and corrected for its size", "program": "VASP 6.6.1, with our DFT code for the band gap and the permittivities, and pydefect 0.10.1 for the correction", "known_error": "This sort of defect wasn't checked systematically, but donors' levels deeper than 0.1 eV were 0.3 eV from measured ones on average, and anion vacancies' 0.5 eV."}, "notes": ["Charges from +1 to −1 were calculated, in a supercell of 56 atoms whose images lie 10.1 Å apart. There, at one mean-value k-point, away from Γ, VASP relaxed eleven defect structures with PBEsol, and then, with r²SCAN, the best at each charge that the defect held. A relaxation stops, often at its first step in the second functional, once it is predicted to gain under 4 meV more in the first or 8 meV in the second, and that gain is counted. One that runs out of steps may have up to 50 meV left. The size correction (after Kumagai and Oba) uses a static permittivity of 11.8 to 14.0 by axis.", "Only the nearest neighbours are listed, so longer bonds may be left out.", "The remaining notes are on the crystal's structure and ground state.", "The gap in r²SCAN is typically 20 to 30% too narrow, by our tests."], "caution": "Some of these results are doubtful; see the notes after them.", "structure": {"cell": {"a": 13.518, "b": 7.892, "c": 6.306}, "sites": [["Y", "4a", 0, 0, 0], ["Y", "4c", 0.2336, 0.25, 0.4947], ["Zn", "4c", 0.4081, 0.25, 0.912], ["S", "4c", 0.0687, 0.25, 0.7414], ["S", "4c", 0.4096, 0.25, 0.2738], ["S", "8d", 0.1679, 0.5158, 0.2463]], "relaxed_in": "r²SCAN", "starting_structure": "a calculated one from the Materials Project"}, "values": {"host_band_gap_eV": 3.38, "stable_charges": [1, 0], "further_charges_may_be_stable": true, "transition_levels": [{"charges": "+1/0", "above_valence_band_eV": null, "below_conduction_band_eV": null}]}, "ground_state": {"method": "r²SCAN", "program": "our DFT code", "energy_above_hull_meV_per_atom": 17, "magnetic_order": "none"}, "notes_on_the_results": {"notes": ["VASP then ran HSE06 on two of the defect's structures and on the perfect cell, with the atoms held. Those are the states that were stable in r²SCAN or might become so, and the hybrid hasn't tested any other charge. The valence-band top is the perfect cell's highest level, moved by r²SCAN's step from its k-point to the true top, and the gap of 3.4 eV is HSE06's by our DFT code.", "The study in r²SCAN has these doubts. At a charge of −1, but for the move of the conduction-band bottom to HSE06's, electrons are bound hardly more deeply than in the perfect crystal, if at all, and may lie on the host. So that charge isn't counted. Whether a charge more negative than 0 is stable isn't known, since that turns on an energy that this method can't give. The hybrid ran only on its structures, so a level beside a charge of −1 isn't settled here either.", "As the Fermi level rises through the gap, the defect's charge goes from +1 to 0. (+1/0) isn't settled: at a charge of 0, the search for a trapped electron found only one that has at most a quarter of its orbital on any one atom, and whose depth this method can't give. Such a carrier can still be a small polaron that one atom shares with its neighbours. By r²SCAN or r²SCAN+rVV10, with the self-interaction taken out, most that we examined had over two thirds of their orbital on seven atoms. Whatever that state's energy, the charges +1 and −1 cross 3.36 eV above the valence-band top and 0.02 eV below the conduction-band bottom, so the donor level is at least that deep. It isn't known whether the defect can turn negative.", "Counting from the valence-band top, the study from r²SCAN's energies, in the same gap, has (+1/−1) unsettled at 3.28 eV. Not all of that study's levels are settled.", "At a charge of +1, it has 4 S at 2.51 to 2.58 Å, where Zn had 4 S at 2.28 to 2.38 Å.", "HSE06 often makes so wide a gap too narrow, by a few tenths of an eV or, in the widest, by over 2 eV, so levels may lie further from one edge or both than is given, and one just inside the true gap may be missed.", "The remaining notes are on the crystal's structure and ground state.", "Learned potentials relaxed some other structures of this formula and put them higher, and DFT didn't calculate them, so one may still be lower."]}, "run_times": {"this_property": ["Our DFT code, r²SCAN single point (28 atoms, 18 k-points): 12 s on 4 vCPUs (AMD EPYC 9R45).", "Our DFT code, HSE06 single point (28 atoms, 18 k-points): 1.9 min on 32 vCPUs (AMD EPYC).", "Our DFT code, r²SCAN single point with band energies (28 atoms, 32 k-points, bands at 4 k-points): 35 s on 4 vCPUs (Intel Xeon 6975P-C).", "Our DFT code, r²SCAN DFPT Γ-point phonons, permittivity and Born charges with their ground state (28 atoms, 24 k-points, further k-points of its own for the field's response): 6.5 min on 16 vCPUs (AMD EPYC).", "pydefect, finite-size charge corrections, 20 runs: 2 to 4 s each on 4 vCPUs, summing to 48 s.", "Its runs, timed or not, include those on the perfect crystal, and the semilocal search for the defect's structures."]}}